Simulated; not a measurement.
{"formula": "CaFe2Br8", "space_group": "C2/m", "property": "refractive index and optical absorption", "method": {"name": "r²SCAN+U+rVV10 by independent particles, moved to HSE06's gap, without excitons, local fields, phonons or spin–orbit coupling", "program": "dft", "known_error": "We have no test on magnets, and in our tests on 54 other crystals with direct gaps over 1.2 eV, it missed the refractive index measured below the gap by 3% on average."}, "notes": ["In a magnet one shift for all transitions is crude, and those within an ion's own shell, which colour many such crystals, are missing. Local fields would lower the index and the absorption most for light polarised perpendicular to its chains.", "The onsets share the error of HSE06's gap. In our tests on 44 magnetic insulators of 3d metals, HSE06 missed the measured gap, mostly an edge of absorption, by 0.7 eV on average, and was usually too wide.", "The remaining notes are on the crystal's structure and ground state.", "In our tests on five chlorides and bromides, the gap in r²SCAN with a U was up to 1.5 eV too narrow.", "r²SCAN+U+rVV10 can choose the wrong magnetic order, or give one to a crystal that really has none."], "caution": "The crystal's structure or ground state is in some doubt; see the notes after the results.", "structure": {"cell": {"a": 13.808, "b": 7.906, "c": 6.567, "beta": 95.28}, "sites": [["Ca", "2a", 0, 0, 0], ["Fe", "4i", 0.1806, 0, 0.6291], ["Br", "4i", 0.1785, 0, 0.2676], ["Br", "4i", 0.3407, 0, 0.7613], ["Br", "8j", 0.0926, 0.2363, 0.7434]], "relaxed_in": "r²SCAN+U+rVV10 (U = 2.5 eV on Fe)", "starting_structure": "a calculated one from the Alexandria database"}, "values": {"refractive_index_at_long_wavelengths": 1.92, "electronic_permittivity": 3.69, "refractive_index_at_589_nm": 2.04, "refractive_index_at_589_nm_by_polarisation": {"along b": 1.95, "at 11° from c": 2.03, "at 16° from a": 2.14}, "birefringence_at_long_wavelengths": 0.123, "birefringence_at_589_nm": 0.187, "abbe_number": 7.6, "onset_of_direct_absorption_at_1_per_μm_eV": 3.0, "onset_above_band_gap_eV": 0.08, "onset_of_direct_absorption_at_10_per_μm_eV": 3.13, "direct_absorption_at_589_nm_per_μm": 0, "efficiency_of_an_ideal_solar_cell_0.5_μm_thick_by_direct_absorption_percent": 4.6}, "ground_state": {"method": "r²SCAN+U+rVV10", "program": "dft", "energy_above_hull_meV_per_atom": 46, "magnetic_order": "antiferromagnetic"}, "notes_on_the_results": {"notes": ["Every transition is moved up by 0.81 eV, which makes the least direct gap 2.92 eV, as in HSE06. That is also its band gap.", "The transition across r²SCAN+U+rVV10's least direct gap is forbidden or nearly so: its Kane energy 2|p|²/m is under 0.01 eV. No transition at that point up to 3.0 eV higher has a mean Kane energy of 1 eV.", "The polarisations' onsets lie close together: their spread, from where one reaches 1 per μm to where all do, is 0.05 eV.", "Up to 10 eV, the mean ε₂, smoothed by 0.1 eV, has peaks of 4.5 at 3.3 eV, 1.9 at 5.3 eV and 2.5 at 6.5 eV.", "Sunlight (AM1.5G) offers 2.3 mA/cm² above the band gap of 2.92 eV, of which a film 500 nm thick on a mirror, with no reflection at its front, absorbs 1.9. With only the radiative loss of a perfect absorber with that gap, a film's efficiency would be 4.6%.", "The remaining notes are on the crystal's structure and ground state.", "The crystal's relaxation moved far from the starting structure."]}, "run_times": {"this_property": ["HSE06 single point with band energies (22 atoms, 18 k-points, bands at 7 k-points, spin-polarised): 51 s on 32 vCPUs (Intel Xeon).", "r²SCAN+U+rVV10 single point with independent-particle optics (22 atoms, 60 k-points, 30-point k-mesh for the optics, 251 bands, k·p interpolation between the k-points, spin-polarised): 2.1 min on 16 vCPUs (Intel Xeon).", "r²SCAN+U+rVV10 single point with independent-particle optics (22 atoms, 60 k-points, 1 k-point for the optics, 73 empty bands, spin-polarised): 39 s on 16 vCPUs (AMD EPYC).", "Together these used 72 vCPU-minutes."]}}